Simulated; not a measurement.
{"formula": "La2Au3ZnGe4", "space_group": "P-4m2", "property": "Mössbauer parameters", "of": {"nucleus": "197Au"}, "method": {"name": "r²SCAN", "program": "dft", "known_error": "Those of linear gold(I) were 11 to 38% too small, and those of square-planar gold(III) up to 1.9 mm/s off, most of all where the measured one is near zero."}, "notes": ["Spin–orbit coupling is left out, which can move the gradients at and beside Au. In our tests it moved some heavy elements' by next to nothing, and Bi's in Bi₂Se₃ by over half.", "The line was fitted to shifts from −1.47 to +2.45 mm/s, so one outside that range may be further off."], "structure": {"cell": {"a": 4.441, "c": 10.532}, "sites": [["La", "2g", 0, 0.5, 0.2465], ["Au", "1a", 0, 0, 0], ["Au", "2g", 0, 0.5, 0.6298], ["Zn", "1b", 0.5, 0.5, 0], ["Ge", "1c", 0.5, 0.5, 0.5], ["Ge", "1d", 0, 0, 0.5], ["Ge", "2g", 0, 0.5, 0.8688]], "relaxed_in": "r²SCAN", "starting_structure": "a calculated one from the Alexandria database"}, "values": {"sites": {"Au1": {"isomer_shift_mm_per_s": null, "quadrupole_splitting_mm_per_s": -1.3, "Vzz_1e21_V_per_m2": -12.2, "asymmetry": 0, "Vzz_axis": "along c"}, "Au2": {"isomer_shift_mm_per_s": null, "quadrupole_splitting_mm_per_s": -0.47, "Vzz_1e21_V_per_m2": -4.34, "asymmetry": 0.32, "Vzz_axis": "along c (towards a neighbouring Ge)"}}}, "ground_state": {"method": "r²SCAN", "program": "dft", "energy_above_hull_meV_per_atom": 9, "magnetic_order": "none"}, "notes_on_the_results": {"notes": ["The parameters are for atoms at rest. Velocities are for the γ ray of 77.3 keV. The splitting has the sign of eQVzz, for the ground level's tabulated quadrupole moment Q of +547 mb (Stone, IAEA, INDC(NDS)-0833, 2021). A site's number counts its element's sites in the structure's order.", "At Au1 the isomer shift comes out as +2.56 mm/s.", "At Au2 the isomer shift comes out as +3.53 mm/s.", "By Löwdin's projections in the DFT code, Au1's d orbitals hold 9.59 electrons, and dxy + dx²−y² − (dxz + dyz)/2 − dz² is +0.02, with z along the axis of Vzz; Au2's d orbitals hold 9.51 electrons, and dxy + dx²−y² − (dxz + dyz)/2 − dz² is +0.01, with z along the axis of Vzz. These counts move charge from anions to cations, so they compare only between sites with like neighbours, and to about 0.03 electron. A positive imbalance makes Vzz more positive, but uneven p orbitals, which aren't counted, often outweigh it.", "The isomer shift is against a source in Pt, from the density at the nucleus by a straight line that is fitted to the measured shifts of 12 sites. It misses those by nearly a fifth of their range, so the shift isn't given as a value."]}, "run_times": {"this_property": ["r²SCAN single point with electric field gradients (10 atoms, 1,960 k-points): 93 s on 4 vCPUs (Intel Xeon).", "r²SCAN single point with electric field gradients on a coarser k-mesh as a check (10 atoms, 968 k-points): 2.1 min on 4 vCPUs (Intel Xeon).", "r²SCAN single point (10 atoms, 432 k-points): 57 s on 4 vCPUs (AMD EPYC).", "Together these used 18 vCPU-minutes."]}}